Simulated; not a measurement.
{"formula": "Sc3Pd2PtGa3", "space_group": "P-62m", "property": "optical response and colour of a metal", "method": {"name": "r²SCAN", "program": "dft", "known_error": "In our tests on 21 metals, its reflectance near 633 nm missed the measured one by 4 percentage points in the median, but by 19 to 28 in copper, TiN and AuAl₂, and in an earlier test by 38 in VN."}, "notes": ["The spectrum is that of independent particles, without local fields or spin–orbit coupling. The free electrons' damping isn't calculated, but taken as 0.1 eV. The transitions between bands are smeared by 0.1 eV, and their lifetimes, which would smooth peaks and dips, are left out.", "A reflectance is a flat surface's at normal incidence, and the colour is that of its mirror reflection in daylight. They and ε are means over polarisations. The film is free-standing and has that mean ε, and the sunlight is AM1.5G. The sphere is far smaller than the wavelength, and a value for a range is a mean over photon energy. The dip is the lowest clear local minimum from 390 to 750 nm, and its place is only rough.", "The lowest plasmon is taken as the first energy at which ε₁ rises through zero with an ε₂ under 2, or under 5 if that zero is sharp. The strongest peak of energy loss can lie far higher. Over 8 eV ε₁ often grazes zero, so the plasmon can be many eV wide, and another zero could have counted. Its energy hasn't been tested against measurement."], "values": {"unscreened_plasma_energy_of_free_electrons_eV": 3.72, "least_unscreened_plasma_energy_over_polarisations_eV": 3.15, "polarisation_of_plasmon_and_onset": "along c", "lowest_plasmon_eV": 12.33, "interband_onset_eV": null, "reflectance_percent": {"450 nm": 45, "550 nm": 59, "633 nm": 56, "650 nm": 55}, "permittivity_at_633_nm": {"ε1": 3.9, "ε2": 26}, "dip_in_reflectance": {"wavelength_nm": 440, "reflectance_percent": 44}, "interband_ε2": {"0.5 eV": 27, "0.75 eV": 26, "1 eV": 26, "1.25 eV": 31, "1.5 eV": 19, "2 eV": 26, "3 eV": 13, "5 eV": 8.1}, "colour_CIELAB": {"L*": 80, "a*": -5, "b*": 11, "C*": 12}, "sunlight_absorbed_by_an_opaque_piece_percent": 45, "daylight_through_a_10_nm_film_percent": 20, "width_of_hyperbolic_range_eV": 0.0, "absorption_of_a_small_sphere_in_water_um2_per_um3": {"400 to 700 nm": 15, "700 to 1350 nm": 5.2}, "mean_interband_ε2_from_800_to_2500_nm": 26}, "structure": {"cell": {"a": 7.249, "c": 3.409}, "sites": [["Sc", "3f", 0.395, 0, 0], ["Pd", "2d", "1/3", "2/3", 0.5], ["Pt", "1a", 0, 0, 0], ["Ga", "3g", 0.7274, 0, 0.5]], "relaxed_in": "r²SCAN", "starting_structure": "a calculated one from the Open Quantum Materials Database"}, "ground_state": {"method": "r²SCAN", "program": "dft", "energy_above_hull_meV_per_atom": 27, "magnetic_order": "none"}, "notes_on_the_results": {"notes": ["The free electrons' plasma energy is 3.72 eV (3.2 across c and 4.7 along c). The plasmon is given for light polarised along c, where the crystal conducts best. That polarisation's ε₁ first rises through zero at 0.90 eV, but with an ε₂ of 21 that is too damped to count as a plasmon. The lowest zero that is sharp, or has little loss, is the plasmon at 12.33 eV.", "Up to 8 eV, the mean ε₂ of the transitions between bands has a local peak of 26 at 2.0 eV. For light polarised along c, the ε₂ of the transitions between bands is already over 1 at 0.3 eV, the lowest energy that is looked at, so no onset is given. A clear window, in which it stays under 1 just above the plasmon, is looked for only where the plasmon lies under 5 eV.", "The absorption of a small sphere of it in water has no strong, clear peak between 0.5 and 5 eV, but rises to 60 μm² per μm³ by 5 eV. The sphere's plasmon needs ε₁ near −3.5 and a small ε₂.", "From 3.58 eV to 4.07 eV, ε₁ is negative for one polarisation and positive for another, and that is the widest of several such stretches. But to count as hyperbolic it has to be larger in size than ε₂ in both, and no such range is 0.05 eV wide. Within that stretch it comes nearest at 3.72 eV, where ε is 0.35 + 11i across c and −2.4 + 13i along c."]}, "run_times": {"this_property": ["r²SCAN single point with independent-particle optics (9 atoms, 468 k-points, 142 bands, k·p interpolation between the k-points): 1.7 min on 4 vCPUs (AMD EPYC)."]}}